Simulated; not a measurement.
{"formula": "C3H18N3Na3O9S3", "space_group": "R-3", "property": "orbital make-up of the electronic states", "method": {"name": "r²SCAN+rVV10, with Löwdin's projections of the states", "program": "our DFT code", "known_error": "In our tests on 61 crystals, our DFT code and VASP agreed within 0.05 eV on a centre and 1 point on a share nine times in ten, but another choice of orbitals often changes a share by 10 to 60% of itself, and typically moves a centre by 0.1 eV, or by 0.3 for an early metal's d and 0.7 for a metal's p."}, "notes": ["Our DFT code projects the states on free atoms' orbitals, made orthogonal by Löwdin's method, and our own script averages over energy, so counts and shares are approximate.", "A shell's centre is the mean energy of the middle 80% of its filled states, over all its element's atoms, and its marks are the means around their 10% and 90% points. Its count includes its share of the bonds, so a formally empty shell has one too.", "What a shell has below the lowest energy that is counted, as in the 2s bands of N, O and F, is left out, so its count can be short.", "Energies are from the valence-band top, and states are counted down to −12 eV. A shell may have gaps between its marks, so its centre is a mean and needn't be a level. Weight in a distant band can pull a mark far out, and the centre too.", "The shares of the highest filled and the lowest empty state are means over any states that are degenerate with them. Those within 0.3 eV can differ, since a flatter band nearby can outweigh that state.", "The rest of the states lies in shells that aren't named, such as most elements' outer s, or in no orbital, as between the atoms. Most metals' empty p shells aren't projected on, so their neighbours' counts and shares take in part of that weight.", "The remaining notes are on the crystal's structure and ground state.", "The gap in r²SCAN+rVV10 is typically 20 to 30% too narrow, by our tests."], "structure": {"cell": {"a": 17.378, "c": 9.458}, "sites": [["Na", "18f", 0.0316, 0.4244, 0.4302], ["C", "18f", 0.0385, 0.9501, 0.2619], ["O", "18f", 0.0124, 0.7087, 0.6883], ["O", "18f", 0.0816, 0.5394, 0.254], ["O", "18f", 0.0918, 0.5546, 0.5806], ["N", "18f", 0.0394, 0.9487, 0.737], ["H", "18f", 0.0318, 0.2747, 0.2866], ["H", "18f", 0.0385, 0.609, 0.3075], ["H", "18f", 0.0786, 0.8929, 0.8616], ["H", "18f", 0.0929, 0.9001, 0.6321], ["H", "18f", 0.0937, 0.5438, 0.1527], ["H", "18f", 0.1081, 0.557, 0.6796], ["S", "18f", 0.0874, 0.8849, 0.2542]], "relaxed_in": "r²SCAN+rVV10", "starting_structure": "a calculated one from the Materials Project"}, "values": {"filled_shells": {"C 2p": {"electrons_per_atom": 2.0, "centre_eV": -5.74, "lower_mark_eV": -9.6, "upper_mark_eV": -3.2}, "O 2p": {"electrons_per_atom": 5.0, "centre_eV": -4.19, "lower_mark_eV": -7.8, "upper_mark_eV": -1.9}, "N 2p": {"electrons_per_atom": 3.6, "centre_eV": -4.13, "lower_mark_eV": -9.4, "upper_mark_eV": -0.8}, "H 1s": {"electrons_per_atom": 0.4, "centre_eV": -7.18, "lower_mark_eV": -8.2, "upper_mark_eV": -4.2}, "S 3p": {"electrons_per_atom": 4.4, "centre_eV": -1.22, "lower_mark_eV": -4.7, "upper_mark_eV": -0.1}}, "shares_within_0.3_eV_of_the_valence_band_top_percent": {"S 3p": 86, "O 2p": 7, "N 2p": 2, "H 1s": 1, "C 2p": 1, "the rest": 3}, "shares_within_0.3_eV_of_the_conduction_band_bottom_percent": {"C 2p": 51, "N 2p": 22, "S 3p": 14, "H 1s": 4, "O 2p": 2, "the rest": 6}, "shares_of_the_highest_filled_state_percent": {"S 3p": 88, "O 2p": 8, "N 2p": 2, "H 1s": 1, "the rest": 1}, "shares_of_the_lowest_empty_state_percent": {"C 2p": 51, "N 2p": 21, "S 3p": 14, "H 1s": 5, "O 2p": 3, "the rest": 7}}, "ground_state": {"method": "r²SCAN+rVV10", "program": "our DFT code", "energy_above_hull_meV_per_atom": 56, "magnetic_order": "none"}, "run_times": {"this_property": ["Our DFT code, r²SCAN+rVV10 single point with density of states (78 atoms, 3×3×3 k-mesh, 7×7×7 k-mesh for the density of states): 1.9 min on 16 vCPUs (AMD EPYC)."]}}